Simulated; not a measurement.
{"formula": "Ca4Pd3Au", "space_group": "P4/mmm", "property": "Mössbauer parameters", "of": {"nucleus": "197Au"}, "method": {"name": "r²SCAN", "program": "dft", "known_error": "Those of linear gold(I) were 11 to 38% too small, and those of square-planar gold(III) up to 1.9 mm/s off, most of all where the measured one is near zero."}, "notes": ["Spin–orbit coupling is left out, which can move the gradients at and beside Au. In our tests it moved some heavy elements' by next to nothing, and Bi's in Bi₂Se₃ by over half.", "The line was fitted to shifts from −1.47 to +2.45 mm/s, so one outside that range may be further off."], "structure": {"cell": {"a": 5, "c": 7.056}, "sites": [["Ca", "4i", 0, 0.5, 0.2446], ["Pd", "1a", 0, 0, 0], ["Pd", "1b", 0, 0, 0.5], ["Pd", "1c", 0.5, 0.5, 0], ["Au", "1d", 0.5, 0.5, 0.5]], "relaxed_in": "r²SCAN", "starting_structure": "a calculated one from the Alexandria database"}, "values": {"sites": {"Au": {"isomer_shift_mm_per_s": null, "quadrupole_splitting_mm_per_s": -0.02, "Vzz_1e21_V_per_m2": -0.23, "asymmetry": 0, "Vzz_axis": "along c"}}}, "ground_state": {"method": "r²SCAN", "program": "dft", "energy_above_hull_meV_per_atom": 20, "magnetic_order": "none"}, "notes_on_the_results": {"notes": ["The parameters are for atoms at rest. Velocities are for the γ ray of 77.3 keV. The splitting has the sign of eQVzz, for the ground level's tabulated quadrupole moment Q of +547 mb (Stone, IAEA, INDC(NDS)-0833, 2021).", "At Au the isomer shift comes out as +7.05 mm/s.", "By Löwdin's projections in the DFT code, Au's d orbitals hold 9.70 electrons, and dxy + dx²−y² − (dxz + dyz)/2 − dz² is 0.00, with z along the axis of Vzz. These counts move charge from anions to cations, so they compare only between sites with like neighbours, and to about 0.03 electron. A positive imbalance makes Vzz more positive, but uneven p orbitals, which aren't counted, often outweigh it.", "The isomer shift is against a source in Pt, from the density at the nucleus by a straight line that is fitted to the measured shifts of 12 sites. It misses those by nearly a fifth of their range, so the shift isn't given as a value.", "The remaining notes are on the crystal's structure and ground state.", "The crystal lies 20 meV per atom above another structure of this formula, one built by analogy with a form of Ca₄Pd₃Cu, in space group Pmm2."]}, "run_times": {"this_property": ["r²SCAN single point with electric field gradients (8 atoms, 2,268 k-points): 56 s on 4 vCPUs (Intel Xeon).", "r²SCAN single point with electric field gradients on a coarser k-mesh as a check (8 atoms, 1,134 k-points): 37 s on 4 vCPUs (Intel Xeon).", "r²SCAN single point (8 atoms, 490 k-points): 23 s on 4 vCPUs (AMD EPYC).", "Together these used 7.7 vCPU-minutes."]}}